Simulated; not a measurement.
{"formula": "VCrRh2", "space_group": "P4/mmm", "property": "a calculation that gave no result", "of": {"calculation": "the spins' linear response", "settings": {"transition": "Néel", "functional": "r2SCAN"}}, "method": {"name": "the spins' linear response, for the crystal as relaxed in r²SCAN", "program": "dft"}, "notes": ["The remaining notes are on the crystal's structure and ground state.", "r²SCAN puts the magnetic metals Cr, Fe and Co too low in energy beside many of their compounds, so one that has been made can seem unstable, most of all where that element is among its competing phases.", "r²SCAN can give a metal moments that are too large, or that the real one lacks, and can choose the wrong order."], "structure": {"cell": {"a": 3.875, "c": 3.584}, "sites": [["V", "1a", 0, 0, 0], ["Cr", "1c", 0.5, 0.5, 0], ["Rh", "2e", 0, 0.5, 0.5]], "relaxed_in": "r²SCAN", "starting_structure": "a calculated one from the Alexandria database"}, "ground_state": {"method": "r²SCAN", "program": "dft", "energy_above_hull_meV_per_atom": 47, "magnetic_order": "antiferromagnetic"}, "notes_on_the_results": {"notes": ["The calculation in r²SCAN gave no ordering temperature. The response couldn't be completed, as happens where a moment dies on the finer mesh or the state is unstable, so there are no values."]}, "run_times": {"this_calculation": ["r²SCAN single point (8 atoms, 5×5×5 k-mesh, spin-polarised, light settings): 11 s on 4 vCPUs (Intel Xeon).", "r²SCAN single point with exchange couplings, stopped by an error (8 atoms, 10×10×10 k-mesh, spin-polarised): 11 min on 16 vCPUs (Intel Xeon).", "Together these used 2.9 vCPU-hours."]}}